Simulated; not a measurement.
{"subject": "Diffusion of one Ru adatom on bare Si(100), with buckled dimers (p(2×2))", "series": ["Adatoms on bare Si(100), with buckled dimers (p(2×2)), in which the adatom changes", "Ru adatoms on bare faces of compounds and semiconductors, in which the substrate changes"], "substrate": "The cell has H₁₆Si₅₆ and one adatom, in 10.87 × 10.87 Å at 90°, and is 24.7 Å high. The slab was cut from the bulk crystal, with 7 atomic layers and an H-capped back. The lowest 2 layers and their H are held. Its lattice constants are r²SCAN+rVV10's. The p(2×2) buckling stands in for the real face's closely related c(4×2). The clean slab was relaxed in each semilocal method, also from one random shake, which found nothing lower by over 0.02 eV.", "method": {"r²SCAN+rVV10": "Plane-wave PAW in the DFT code, with a cutoff of 510 eV (the middle of a smooth one), 2 × 2 k-points shifted off Γ, Gaussian smearing of 0.01 eV extrapolated to zero, and a dipole correction. Spin is collinear, with a free moment. Each site and saddle is converged to 0.03 eV/Å on DFT's own forces, and each saddle's DFT curvature along its path is negative or nearly zero, unless a doubt says otherwise. Forces had an SCF tolerance of 1e-6 eV an atom, which is looser than the default. Each energy had the default, and the program's search for lower electronic states.", "rev-vdW-DF2": "Converged in the same way in the same cell, with a cutoff of 510 eV. Its points began at r²SCAN+rVV10's, and it had no search of its own for other sites or paths.", "PBEsol": "Converged in the same way in the same cell, with a cutoff of 510 eV. Its points began at r²SCAN+rVV10's, and it had no search of its own for other sites or paths.", "HSE06+D3(BJ)": "Single points on r²SCAN+rVV10's structures, at 510 eV, with the search for lower electronic states. D3 has its published weights, under which its coefficients can jump along a path, so the barriers are HSE06's without it. Only each route's highest saddle was repeated.", "search": "The learned potential PET-MAD-S v1.6.0 and then PET-OMat-S v1.0.0, corrected to this case's 546 r²SCAN+rVV10 points, proposed the structures. From 17 unlike places it found 36 sites and traced 214 paths between sites. Exchange with the surface's atoms isn't covered. Every energy here is DFT's, but which sites a saddle joins, and the stability of each point in other directions, rest on that corrected potential. Its last rounds also let routes stop at minima beneath the surface that lie above the lowest site, and those then count among its sites.", "left_out": "The energies have no zero-point or thermal part, and no spin–orbit coupling. The cell is neutral, and the surface has no defects but those named."}, "known_errors": ["Against 87 measured barriers on flat faces, mostly of metals, r²SCAN+rVV10's median error is 26% (0.08 eV), more often too high than too low, which misses our mark of 20%. Between cases that share an adatom or a substrate and differ by over 0.1 eV, it has the right order in 169 of 186 pairs, with a mean error of 47% of the mean difference. The measurements have errors too, and those of different laboratories sometimes differ severalfold. Only 9 of them aren't on metals (Ge(001), Si(001), TiO2(110), graphene), and there the median error is 31% (0.09 eV), or 26% in PBEsol.", "Against 26 measured adsorption energies of metal atoms, nearly all on metals, r²SCAN+rVV10's median error is 26% (0.53 eV; always guessing the measured median gives 15%), and it binds too strongly in 21. That misses our mark of 10%.", "A harder search from other starts, begun on another potential, was made for 19 random cases of this sort (4 slower ones, on the less symmetric faces above all, had not ended, and may do worse). It changed 1 of 18 barriers by over 0.03 eV (+0.12 eV), and 3 more had a value in only one of the searches. Rearranged structures are only met by chance, and it met one over 0.1 eV below the usual search's lowest in 4 of those cases. In one its lowest site was 0.1 eV (3%) lower.", "Thicker or wider slabs of this sort weren't tried with an adatom."], "meanings": "An adsorption energy is from the clean slab and the free atom, and is negative where the atom binds. A barrier for hopping is the highest saddle on the lowest route that was found from the adatom's lowest site to a copy of it, less that site's energy. A structure counts as rearranged, and not as a site, if an atom of the slab has left its place, or if the adatom lies over 2 Å below where it would touch the slab from above (by covalent radii).", "doubts": ["Some of these results are doubtful; see the notes after them."], "energies_eV": {"barrier for hopping, in the easiest direction": {"r²SCAN+rVV10": 1.328, "rev-vdW-DF2": 1.627, "PBEsol": 1.87, "HSE06": 0.944}, "adsorption energy": {"r²SCAN+rVV10": -5.578, "rev-vdW-DF2": -6.045, "PBEsol": -6.898, "HSE06+D3(BJ)": -4.668}, "adsorption energy in the rearranged structure": {"r²SCAN+rVV10": -7.485}}, "agreement_between_methods": ["The barrier for hopping spans 0.926 eV among these 4 methods, or 64% of their mean size.", "The adsorption energy spans 2.230 eV among these 4 methods, or 38% of their mean size.", "They agree on the sign of each energy that more than one of them gives."], "routes_in_r²SCAN+rVV10": {"barrier for hopping, in the easiest direction": "Routes of this height span the whole plane. On the corrected potential one of them has 16 moves, of 0.1, 0.6, 0.6, 2.4, 0.2, 0.2, 2.4, 0.6, 0.6, 2.4, 0.2, 0.2, 2.4, 0.6, 0.6 and 0.1 Å, and advances by (5.5, 5.5) Å. A move of under 0.3 Å is the surface's own rearrangement, such as a dimer's flip."}, "sites_and_saddles_in_r²SCAN+rVV10": {"lowest site": {"nearest_neighbours_A": "1 Si at 2.26, 1 Si at 2.30, 1 Si at 2.31, 1 Si at 2.40, 1 Si at 2.43, 1 Si at 2.49, 1 Si at 2.64", "height_over_the_clean_slab's_outermost_atom_A": -0.54, "most_displaced_atom_of_the_slab": "Si, by 1.10 Å, with its neighbours 1 Si at 2.38, 1 Si at 2.40, 1 Si at 2.61, 1 Ru at 2.64 Å", "adatom's_Bader_charge_e": -1.12, "adatom's_Hirshfeld_moment_muB": 0.0, "highest_filled_and_lowest_empty_level_at_the_sampled_k_points_from_the_vacuum_eV": {"r²SCAN+rVV10": [-5.26, -4.58], "HSE06+D3(BJ)": [-5.41, -4.39]}, "atoms_around_the_adatom_A": "Ru 0.00 0.00 0.00; Si 1.97 1.08 0.21; Si 0.85 -1.74 -1.23; Si -1.57 1.43 -0.91; Si -0.70 -2.20 0.63; Si -0.13 0.06 -2.42; Si -2.43 -0.35 0.39; Si 0.16 2.54 0.71; Si 1.25 1.40 -3.74"}, "saddle of the hop": {"energy_over_the_lowest_site_eV": 1.328, "nearest_neighbours_A": "1 Si at 2.29, 1 Si at 2.32, 1 Si at 2.44", "height_over_the_clean_slab's_outermost_atom_A": 0.86, "most_displaced_atom_of_the_slab": "Si, by 0.85 Å", "adatom's_Bader_charge_e": -0.45, "adatom's_Hirshfeld_moment_muB": 1.54, "cell's_moment_muB": 2.0, "highest_filled_and_lowest_empty_level_at_the_sampled_k_points_from_the_vacuum_eV": {"r²SCAN+rVV10": [-4.78, -4.31], "HSE06+D3(BJ)": [-4.93, -4.15]}, "adatom's_rough_share_of_the_motion_along_the_path": 0.83, "atoms_around_the_adatom_A": "Ru 0.00 0.00 0.00; Si -0.99 -1.55 -1.35; Si 1.53 1.37 -1.08; Si -0.26 0.47 -2.38; Si 0.59 -3.22 -0.85; Si 3.06 -0.28 -1.62; Si 2.22 -2.32 -2.30; Si 1.03 -0.89 -3.81"}, "other site 1": {"energy_over_the_lowest_site_eV": 0.088, "nearest_neighbours_A": "1 Si at 2.26, 1 Si at 2.30, 1 Si at 2.31, 1 Si at 2.41, 1 Si at 2.42, 1 Si at 2.54, 1 Si at 2.64", "height_over_the_clean_slab's_outermost_atom_A": -0.55, "most_displaced_atom_of_the_slab": "Si, by 0.86 Å", "adatom's_Bader_charge_e": -1.08, "adatom's_Hirshfeld_moment_muB": 0.0, "highest_filled_and_lowest_empty_level_at_the_sampled_k_points_from_the_vacuum_eV": {"r²SCAN+rVV10": [-5.18, -4.56]}, "atoms_around_the_adatom_A": "Ru 0.00 0.00 0.00; Si 1.14 1.94 0.24; Si -1.78 0.78 -1.23; Si 1.38 -1.63 -0.87; Si -2.21 -0.70 0.65; Si 0.05 -0.16 -2.41; Si -0.36 -2.45 0.55; Si 2.56 0.13 0.62; Si 1.37 1.24 -3.73"}, "other site 2": {"energy_over_the_lowest_site_eV": 0.397, "nearest_neighbours_A": "1 Si at 2.12, 2 Si at 2.29", "height_over_the_clean_slab's_outermost_atom_A": -0.04, "most_displaced_atom_of_the_slab": "Si, by 1.26 Å, with its neighbours 1 Ru at 2.12 Å", "adatom's_Bader_charge_e": -1.43, "adatom's_Hirshfeld_moment_muB": 0.0, "highest_filled_and_lowest_empty_level_at_the_sampled_k_points_from_the_vacuum_eV": {"r²SCAN+rVV10": [-5.05, -4.36]}, "atoms_around_the_adatom_A": "Ru 0.00 0.00 0.00; Si 1.56 -1.43 0.11; Si 1.42 1.13 -1.40; Si -1.05 -1.42 -1.46; Si -2.55 -0.01 -2.67; Si -2.01 -3.13 -0.07; Si 0.17 2.70 -2.70; Si 0.23 -2.70 -2.93; Si 2.86 -0.07 -2.88; Si 3.55 1.88 -0.69"}, "other site 3": {"energy_over_the_lowest_site_eV": 0.402, "nearest_neighbours_A": "1 Si at 2.11, 2 Si at 2.31", "height_over_the_clean_slab's_outermost_atom_A": -0.09, "most_displaced_atom_of_the_slab": "Si, by 1.20 Å, with its neighbours 1 Ru at 2.11 Å", "adatom's_Bader_charge_e": -1.43, "adatom's_Hirshfeld_moment_muB": 0.0, "highest_filled_and_lowest_empty_level_at_the_sampled_k_points_from_the_vacuum_eV": {"r²SCAN+rVV10": [-5.01, -4.48]}, "atoms_around_the_adatom_A": "Ru 0.00 0.00 0.00; Si 1.48 -1.48 0.17; Si -1.07 -1.51 -1.38; Si 1.51 1.07 -1.38; Si 0.14 2.57 -2.64; Si -2.57 -0.14 -2.64; Si 3.26 2.05 -0.03; Si -2.05 -3.26 -0.03; Si 0.19 -2.82 -2.86; Si 2.82 -0.19 -2.86"}, "rearranged structure": {"energy_over_the_lowest_site_eV": -1.906, "place": "beneath the surface", "nearest_neighbours_A": "1 Si at 2.26, 2 Si at 2.49, 2 Si at 2.58, 1 Si at 2.61, 1 Si at 2.62, 2 Si at 2.65", "height_over_the_clean_slab's_outermost_atom_A": -1.99, "most_displaced_atom_of_the_slab": "Si, by 1.12 Å, with its neighbours 2 Si at 2.35, 1 Si at 2.54, 1 Ru at 2.65 Å", "adatom's_Hirshfeld_moment_muB": 0.0, "highest_filled_and_lowest_empty_level_at_the_sampled_k_points_from_the_vacuum_eV": {"r²SCAN+rVV10": [-4.8, -4.45]}, "atoms_around_the_adatom_A": "Ru 0.00 0.00 0.00; Si 0.00 -0.01 -2.26; Si -1.72 -1.73 -0.48; Si 1.73 1.73 -0.48; Si 0.25 -2.47 0.71; Si 2.47 -0.25 0.71; Si -2.49 0.23 0.74; Si -0.22 2.50 0.74; Si -0.90 0.90 2.32; Si 0.90 -0.90 2.33; Si -1.37 1.37 -3.57; Si 1.38 -1.38 -3.57; Si -1.80 -3.43 1.44; Si 3.43 1.80 1.44; Si -3.47 -1.81 1.35; Si 1.82 3.48 1.36"}}, "clean_surface": {"band_edges_on_a_Γ_centred_2x2_mesh_from_the_vacuum_eV": {"r²SCAN+rVV10": [-5.36, -4.98], "HSE06+D3(BJ)": [-5.52, -4.79]}, "the_same_at_the_k_points_of_the_adatom's_runs,_which_can_miss_the_edges": {"r²SCAN+rVV10": [-5.35, -4.9], "HSE06+D3(BJ)": [-5.51, -4.7]}}, "free_atom": {"moment_muB": {"r²SCAN+rVV10": 4.0, "rev-vdW-DF2": 4.0, "PBEsol": 4.0, "HSE06+D3(BJ)": 4.0}}, "notes_on_the_results": {"doubts": ["The search in r²SCAN+rVV10 ended with a site or path that DFT hadn't converged and that might change a barrier.", "The search in r²SCAN+rVV10 stopped at its limit of paths or time, with rival routes untraced, so a barrier may be too high, and the direction that is called the easiest is only the easiest that was found.", "In r²SCAN+rVV10 the routes are those of an earlier round of the search. The last round's corrected potential lost one of them, or put its site or top at a point that DFT hadn't converged, within 0.1 eV.", "r²SCAN+rVV10 converged on a lower saddle than the one given, which the search's last paths don't include, so it may have missed a lower route.", "The search met a structure in which the atom has gone beneath the surface, or displaced or reacted with its atoms, and which is 1.91 eV lower in r²SCAN+rVV10. So any barriers are those of a metastable adatom, and the barrier to that structure, which wasn't calculated, may be lower.", "In r²SCAN+rVV10 a path between sites that is lower than the hop leads down into a rearranged structure, on the corrected potential. It wasn't counted as a hop, so the atom may well sink or react before it hops, and no rates are given.", "At the lowest site the atom lies within the top layers, with six or more of their atoms around it, so it is no ordinary adatom.", "At the lowest site an atom far from the adatom has moved by 0.8 Å, so its energy probably depends on the cell's size.", "At the saddle of the hop an atom far from the adatom has moved by 0.8 Å, so its energy probably depends on the cell's size.", "At the other site 1 an atom far from the adatom has moved by 0.9 Å, so its energy probably depends on the cell's size.", "For the lowest site, saddle of the hop and clean slab, the program warned in HSE06+D3(BJ) that D3's coefficients switch near this geometry, which affects the adsorption energy.", "In r²SCAN+rVV10, rev-vdW-DF2, PBEsol and HSE06+D3(BJ) the spin differs between a site and its saddle. The barrier assumes that it changes freely, and a crossing of the two states elsewhere on the path could lie higher."]}, "run_times": ["r²SCAN+rVV10 relaxation of a clean slab (72 atoms): 61 s on 16 vCPUs (AMD EPYC).", "search for sites and paths on the learned potential PET-MAD-S v1.6.0 (73 atoms): 626 s on 8 vCPUs (AMD EPYC).", "r²SCAN+rVV10 single points that steer the search in the DFT code, 93 runs (73 atoms): 42 to 508 s each on 16 vCPUs (AMD EPYC, AMD EPYC 9755, AMD EPYC 9R45, Intel Xeon, Intel Xeon 6975P-C).", "search for sites and paths on the learned potential PET-OMat-S v1.0.0, corrected to the DFT points so far, 12 runs (73 atoms): 1,056 to 2,489 s each on 8 vCPUs (AMD EPYC, Intel Xeon).", "r²SCAN+rVV10 points that settle a minimum, and its search for lower states, in the DFT code, 16 runs (73 atoms): 109 to 823 s each on 16 vCPUs (AMD EPYC, Intel Xeon, Intel Xeon 6975P-C).", "r²SCAN+rVV10 points that settle a saddle, and its search for lower states, in the DFT code, 33 runs (73 atoms): 173 to 5,781 s each on 16 vCPUs (AMD EPYC, AMD EPYC 9755, Intel Xeon, Intel Xeon 6975P-C).", "search for sites and paths on the learned potential PET-OMat-S v1.0.0, corrected to the DFT points so far, 19 runs (73 atoms): 2,799 to 10,275 s each on 16 vCPUs (AMD EPYC, Intel Xeon).", "r²SCAN+rVV10 single points that steer the search in the DFT code, 3 runs (73 atoms): 10 to 31 s each on one H100.", "r²SCAN+rVV10 points that settle a saddle, and its search for lower states, in the DFT code, 7 runs (73 atoms): 47 to 84 s each on one H100.", "r²SCAN+rVV10 points that settle a minimum, and its search for lower states, in the DFT code (73 atoms): 54 s on one H100.", "r²SCAN+rVV10 single point of a clean slab, with the search for lower states, in the DFT code (72 atoms): 67 s on 16 vCPUs (AMD EPYC).", "r²SCAN+rVV10 states of a free atom in the DFT code (1 atoms): 43 s on 8 vCPUs (AMD EPYC).", "r²SCAN+rVV10 single point of a clean slab, for its band edges, in the DFT code (72 atoms): 7 s on one H100.", "r²SCAN+rVV10 single points for the adatom's vibrations in the DFT code, 2 runs (73 atoms): 20 to 26 s each on one H100.", "rev-vdW-DF2 relaxation of a clean slab, 2 runs (72 atoms): 26 to 85 s each on 16 vCPUs (AMD EPYC).", "rev-vdW-DF2 single point of a clean slab, with the search for lower states, in the DFT code (72 atoms): 47 s on 16 vCPUs (AMD EPYC).", "rev-vdW-DF2 states of a free atom in the DFT code (1 atoms): 30 s on 8 vCPUs (AMD EPYC).", "rev-vdW-DF2 points that settle a minimum, and its search for lower states, in the DFT code, 2 runs (73 atoms): 30 to 51 s each on one H100.", "rev-vdW-DF2 points that settle a saddle, and its search for lower states, in the DFT code, 2 runs (73 atoms): 31 to 43 s each on one H100.", "PBEsol relaxation of a clean slab, 2 runs (72 atoms): 13 to 61 s each on 16 vCPUs (AMD EPYC).", "PBEsol single point of a clean slab, with the search for lower states, in the DFT code (72 atoms): 36 s on 16 vCPUs (AMD EPYC).", "PBEsol states of a free atom in the DFT code (1 atoms): 14 s on 8 vCPUs (AMD EPYC).", "PBEsol points that settle a minimum, and its search for lower states, in the DFT code, 2 runs (73 atoms): 30 to 34 s each on one H100.", "PBEsol points that settle a saddle, and its search for lower states, in the DFT code, 2 runs (73 atoms): 30 to 47 s each on one H100.", "HSE06+D3(BJ) single point of a clean slab, with the search for lower states, in the DFT code (72 atoms): 26 s on one H100.", "HSE06+D3(BJ) states of a free atom in the DFT code (1 atoms): 48 s on 8 vCPUs (AMD EPYC).", "HSE06+D3(BJ) single point of a clean slab, for its band edges, in the DFT code (72 atoms): 10 s on one H100.", "HSE06+D3(BJ) single points, with the search for lower states, in the DFT code (73 atoms): 59 s on one H100."]}